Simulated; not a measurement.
{"formula": "CsCuMgS2", "space_group": "Cmme", "property": "effective masses", "method": {"name": "r²SCAN+rVV10 without spin–orbit coupling or phonons, as the bare bands' conductivity masses, averaged over each edge's carriers at 300 K", "program": "The DFT code and BoltzTraP2 26.3.1", "known_error": "In our tests against HSE06 with spin–orbit coupling, r²SCAN's mean masses were 8% off for the electrons of 12 semiconductors and 13% off for the holes of nine, which were mostly too light."}, "notes": ["A carrier's mass is the harmonic mean over directions.", "The distance to the next band is the least at one k-point, among the states within 0.1 eV of the edge.", "Coordinates of k are in the reciprocal axes of the conventional cell.", "The remaining notes are on the crystal's structure and ground state.", "r²SCAN+rVV10 puts Cu's and Ag's filled d levels too high, so such a compound's gap is typically 0.6 to 1.1 eV too narrow, and can close."], "structure": {"cell": {"a": 6.215, "b": 14.093, "c": 5.776}, "sites": [["Cs", "4g", 0, 0.25, 0.2309], ["Cu", "4c", 0, 0, 0], ["Mg", "4b", 0.25, 0, 0.5], ["S", "8m", 0, 0.1008, 0.7215]], "relaxed_in": "r²SCAN+rVV10", "starting_structure": "a calculated one, made by putting other elements into a structure from the Materials Project or the Crystallography Open Database and relaxing it with the learned potential PET-OMat"}, "values": {"electron_mass_mₑ": 0.43, "electron_masses_by_direction_mₑ": {"along b": 0.38, "along c": 0.4, "along a": 0.54}, "electron_density_of_states_mass_mₑ": 0.42, "effective_density_of_conduction_states_at_300_K_per_cm3": 6.9e+18, "conduction_bottom_at": "zone-boundary point k = (0, 1, 0)", "distance_to_the_next_conduction_band_eV": 0.64, "hole_mass_mₑ": 1.5, "hole_masses_by_direction_mₑ": {"along a": 0.65, "along c": 2.1, "along b": 47}, "hole_density_of_states_mass_mₑ": 2.7, "effective_density_of_valence_states_at_300_K_per_cm3": 1.1e+20, "valence_top_at": "zone-boundary point k = (0, 1, 0)", "distance_to_the_next_valence_band_eV": 0.31}, "ground_state": {"method": "r²SCAN+rVV10", "program": "dft", "energy_above_hull_meV_per_atom": 3, "magnetic_order": "none"}, "run_times": {"this_property": ["r²SCAN+rVV10 single point with band energies, 2 runs (10 atoms, 36 k-points): 18 s (bands at 42 k-points) and 19 s (bands at 51 k-points) on 4 vCPUs (Intel Xeon).", "r²SCAN+rVV10 single point with band energies, 4 runs (10 atoms, 36 k-points): from 8 s (bands at 320 k-points) to 18 s (bands at 161 k-points) on 16 vCPUs, summing to 53 s.", "BoltzTraP2, band interpolation and Boltzmann transport (10 atoms, 4 bands, 445 irreducible k-points): 12 s on 4 vCPUs (Intel Xeon).", "Together these used 17 vCPU-minutes."]}}